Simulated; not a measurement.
{"formula": "La2WO6", "space_group": "P2_12_12_1", "property": "point defect", "of": {"defect": "W on La's site", "site": ["La", "4a", 0.0676, 0.0844, 0.9154]}, "method": {"name": "r²SCAN supercell at one k-point, searched from several starting structures in PBEsol, relaxed in VASP, given its energies by single points in our DFT code, corrected for its size, and set against HSE06's band edges", "program": "VASP 6.6.1 for the supercells' structures, with our DFT code for their energies, our DFT code for the band edges and the permittivity, and pydefect 0.10.1 for the correction", "known_error": "This sort of defect wasn't checked systematically, but donors' levels deeper than 0.1 eV were 0.4 eV from measured ones on average, and anion vacancies' 0.6 eV; formation energies were 0.5 eV off for Schottky and Frenkel pairs, nearly all in halides, and a like calculation of neutral oxygen vacancies was 0.8 eV off. All those tests but the oxygen vacancies' had VASP's energies for the supercells, and not our DFT code's. The cells weren't relaxed again in our DFT code, which would usually change the energies only slightly. A capture's relaxation and emission peak are more sensitive to that."}, "notes": ["Where W has a partly filled d or f shell, its levels are less sure, since r²SCAN misplaces such a shell.", "The remaining notes are on the crystal's structure and ground state.", "In a wide-gap oxide of Ti, V, Nb, Ta, Mo or W, the gap in r²SCAN is typically 0 to 15% below the measured edge of absorption, by our tests."], "caution": "Some of these results are doubtful; see the notes after them.", "structure": {"cell": {"a": 7.517, "b": 10.39, "c": 12.809}, "sites": [["La", "4a", 0.02, 0.2229, 0.4131], ["La", "4a", 0.0676, 0.0844, 0.9154], ["La", "4a", 0.2367, 0.0476, 0.1739], ["La", "4a", 0.2387, 0.5544, 0.3657], ["W", "4a", 0.0353, 0.3778, 0.1308], ["W", "4a", 0.051, 0.7287, 0.819], ["O", "4a", 0.0011, 0.2928, 0.8162], ["O", "4a", 0.0227, 0.5576, 0.7701], ["O", "4a", 0.0256, 0.2033, 0.081], ["O", "4a", 0.0286, 0.9433, 0.0704], ["O", "4a", 0.0496, 0.5451, 0.2069], ["O", "4a", 0.0986, 0.9474, 0.4814], ["O", "4a", 0.1514, 0.2485, 0.6107], ["O", "4a", 0.1746, 0.6571, 0.9351], ["O", "4a", 0.1747, 0.3042, 0.2485], ["O", "4a", 0.1768, 0.8821, 0.8505], ["O", "4a", 0.1788, 0.8518, 0.2943], ["O", "4a", 0.2509, 0.5897, 0.5556]], "relaxed_in": "r²SCAN", "starting_structure": "a calculated one from the Materials Project"}, "values": {"host_band_gap_eV": 4.75, "stable_charges": [3, 1, 0, -2, -3], "further_charges_may_be_stable": true, "transition_levels": [{"charges": "+3/+1", "above_valence_band_eV": 3.61, "below_conduction_band_eV": 1.13}, {"charges": "+1/0", "above_valence_band_eV": 3.64, "below_conduction_band_eV": 1.11}, {"charges": "0/-2", "above_valence_band_eV": 3.75, "below_conduction_band_eV": 0.99}, {"charges": "-2/-3", "above_valence_band_eV": 4.37, "below_conduction_band_eV": 0.38}], "formation_energy_with_fermi_level_at_valence_band_top_eV": {"+3": -8.14, "+2": -4.46, "+1": -0.92, "0": 2.72, "-1": 6.57, "-2": 10.23, "-3": 14.6}, "formation_energy_with_fermi_level_in_mid_gap_eV": -1.02, "growth_for_these_energies": {"favours_the_defect": "most", "chemical_potentials_from_elements_at_0_K_eV": {"W": 0.0, "La": -4.63}, "in_equilibrium_with": ["elemental W", "solid La₂W₂O₉ (structure by analogy)"]}, "opposite_growth": {"chemical_potentials_from_elements_at_0_K_eV": {"W": -7.52, "La": -7.64}, "in_equilibrium_with": ["O₂ gas at 1000 K and 1 bar", "solid La₆WO₁₂ from the Materials Project"], "adds_to_formation_energy_eV": 4.51}, "unpaired_electrons": {"+3": 0, "+1": 2, "0": 1, "-2": 1, "-3": 0}, "capture_of_a_carrier": {"charge_before": 1, "captures": "hole", "zero_phonon_line_eV": 3.54, "relaxation_energy_eV": 0.86, "mean_phonon_energy_meV": 70, "huang_rhys_factor": null, "classical_barrier_to_nonradiative_capture_eV": null, "emission_peak_if_radiative_eV": 2.68, "emission_width_at_300_K_eV": 0.62}}, "ground_state": {"method": "r²SCAN", "program": "our DFT code", "energy_above_hull_meV_per_atom": 7, "magnetic_order": "none"}, "notes_on_the_results": {"notes": ["Charges from +3 to −3 were calculated, in a supercell of 144 atoms whose images lie 12.8 Å apart. There, at one mean-value k-point, away from Γ, VASP relaxed 32 defect structures with PBEsol, and then, with r²SCAN, the best at each charge that the defect held. A relaxation stops, often at its first step in the second functional, once it is predicted to gain under 4 meV more in the first or 8 meV in the second, and that gain is counted. One that runs out of steps may have up to 50 meV left. The size correction (after Kumagai and Oba) uses a static permittivity of 28 to 48 by axis. Of three sites it is on the one that is lowest at a charge of +3, by 0.83 and 1.25 eV in PBEsol. Its other charges were started only there, and on another site its levels may differ. Of the four sites that La has, only three were calculated.", "Aligned by the mean electrostatic potential, HSE06's valence-band top lies 0.69 eV below r²SCAN's, and its conduction-band bottom 0.43 eV above r²SCAN's, whose gap is 3.63 eV with the supercell's settings. These values leave out spin–orbit coupling, which narrows the ground state's gap by 0.09 eV. Unless it is said below, a deep level stays put while those edges move, so its depth changes by that edge's shift.", "The formation energies and levels are from single points in our DFT code with r²SCAN, at the same k-point, on the structures that VASP relaxed: the perfect cell's and the defect's at charges of +3, +2, +1, 0, −1, −2 and −3. The elements' energies are our DFT code's too, as the chemical potentials are. The structures, the spins, the orbitals that decide which states count and the relaxation that follows a capture are VASP's. So are r²SCAN's own gap and band edges above, and the energy by which the perfect crystal traps a carrier, which therefore compares only roughly with the energies here.", "The level (+3/+1) takes more than one electron at once, but there the charge +2 lies 0.07 eV higher, so near that a negative U isn't shown. The level (0/−2) takes more than one electron at once, but there the charge −1 lies 0.10 eV higher, so near that a negative U isn't shown.", "At a charge of +3, it has 6 O at 1.81 to 2.20 Å, where La had 8 O at 2.40 to 2.67 Å (of which 2 O are now 2.76 to 3.15 Å away), and 2 O atoms have moved 1.0 to 1.1 Å towards the defect's site. At a charge of +1, with two unpaired electrons and 76% of the atoms' spin on one W, it has 7 O at 2.04 to 2.20 Å, where La had 8 O at 2.40 to 2.67 Å (of which 1 O is now 3.46 Å away), and 4 O atoms have moved 0.6 to 0.8 Å off their sites. At a charge of 0, with one unpaired electron and 56% of the atoms' spin on one W, it has 5 O at 1.94 to 2.06 Å, where La had 8 O at 2.40 to 2.67 Å (of which 3 O are now 2.94 to 3.74 Å away), and lies 0.8 Å off the site, and 3 O atoms have moved 0.7 to 0.8 Å towards the defect's site. At a charge of −2, with one unpaired electron and 77% of the atoms' spin on one W, it has 4 O at 1.95 to 2.07 Å, where La had 8 O at 2.40 to 2.67 Å (of which 4 O are now 3.51 to 3.72 Å away), and lies 1.4 Å off the site. At a charge of −3, it has 4 O at 1.97 to 2.05 Å and 1 W at 2.30 Å, where La had 8 O at 2.40 to 2.67 Å (of which 4 O are now 3.57 to 3.71 Å away), and lies 1.4 Å off the site, and one O atom has moved 0.8 Å away from the defect's site.", "At a charge of +1 the defect can capture a hole from the valence-band top, which frees 3.54 eV. The atoms then move, by 2.8 amu^½ Å in mass-weighted distance, and give 0.86 eV to phonons, so the emission peaks at 2.68 eV. Of that relaxation, 0.28 eV is the correction for the cell's size, mostly for the ions' polarisation beyond it. The motion and its forces are only those within the cell. By the forces that set off that motion, the phonons' mean energy is 70 meV. That makes the band 0.58 eV wide at half its height in the cold, and 0.62 eV at 300 K. The classical barrier to capture and the Huang–Rhys factor are too sensitive to the small forces that were left on the initial structure to be given. Any error in HSE06's gap passes into these energies. This capture is at the level (+2/+1), 3.54 eV above the valence-band top and 1.21 eV below the conduction-band bottom. That isn't among the levels above, since the state at a charge of +2 misses being stable by 0.07 eV where it comes nearest. In that state, with one unpaired electron and 72% of the atoms' spin on one W, it has 7 O at 1.94 to 2.27 Å, where La had 8 O at 2.40 to 2.67 Å (of which 1 O is now 3.42 Å away), and 3 O atoms have moved 0.6 to 0.8 Å towards the defect's site. Stiff modes rule the phonons' mean energy, so a Huang–Rhys factor made from it would be a lower bound. This isn't the light of a transition within W's own d or f shells, which wasn't calculated. The hole is taken from its band's edge, though by this method it first traps itself in this crystal, by 1.03 eV, which would lower the zero-phonon line by as much. In our tests in GaN, this method's emission peaks were 0.15 to 0.9 eV too low.", "O₂ is taken as no richer than at 1000 K and 1 bar, and all else is at 0 K. With the Fermi level less than 2.71 eV above the valence-band top its energy is below zero, so it would form until it had pushed the Fermi level back.", "The level (−2/−3) lies inside r²SCAN's own conduction band, and would leave the gap if it moved with that edge to HSE06's. By this method, the last electron at a charge of −3 is bound hardly more deeply, if at all, than one that traps itself in the perfect crystal, which gains 0.84 eV with its self-interaction avoided. So it may belong or pass to the host, and that charge may not be stable. Each charge's spin was chosen at a k-point that splits degenerate levels, and in PBEsol unless another came close there, so a higher one may be the true one. Only the nearest neighbours are listed, so longer bonds may be left out. In such a compound of W, HSE06's gap may be too wide as well as too narrow, and the levels' depths err with it. The edges' error also passes into the formation energies of charged states, and of those with a shallow or localised carrier.", "The remaining notes are on the crystal's structure and ground state.", "The crystal lies 7 meV per atom above another structure of this formula, one from the Materials Project in space group P2_12_12_1 too but with its atoms arranged differently."]}, "run_times": {"this_property": ["Our DFT code, r²SCAN single point (72 atoms, 12 k-points): 78 s on 4 vCPUs (Intel Xeon Platinum 8259CL).", "Our DFT code, HSE06 single point with band energies (72 atoms, 4 k-points, bands at 5 k-points): 13 min on 32 vCPUs (AMD EPYC).", "Our DFT code, r²SCAN single point with band energies (72 atoms, 24 k-points, bands at 4 k-points): 2.6 min on 4 vCPUs (Intel Xeon 6975P-C).", "Our DFT code, r²SCAN DFPT Γ-point phonons, permittivity and Born charges with their ground state (72 atoms, 12 k-points, further k-points of its own for the field's response): 10 min on 16 vCPUs (AMD EPYC).", "pydefect, finite-size charge corrections, 36 runs: 2 to 4 s each on 4 vCPUs, summing to 92 s.", "Our DFT code, r²SCAN single point, 8 runs (144 atoms, 1 k-point): from 1.8 min (charged cell) to 8.6 min (spin-polarised, charged cell) on 4 vCPUs (Intel Xeon), summing to 35 min.", "Its runs, timed or not, include those on the perfect crystal, and any on an element, but not those behind its hull of competing phases."]}}